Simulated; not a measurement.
{"formula": "KBa2UO5", "space_group": "Immm", "property": "orbital make-up of the electronic states", "method": {"name": "r²SCAN+U (U = 1 eV on uranium), with Löwdin's projections of the states", "program": "dft", "known_error": "We haven't tested it with a U on an f shell, and without a U another choice of orbitals often changes a share by 10 to 60% of itself, and typically moves a centre by 0.1 eV, or by 0.3 for an early metal's d and 0.7 for a metal's p."}, "notes": ["The DFT code projects the states on free atoms' orbitals, made orthogonal by Löwdin's method, and our own script averages over energy, so counts and shares are approximate.", "A shell's centre is the mean energy of the middle 80% of its filled states, over all its element's atoms, and its marks are the means around their 10% and 90% points. Its count includes its share of the bonds, so a formally empty shell has one too.", "What a shell has below the lowest energy that is counted, as in the 2s bands of N, O and F, is left out, so its count can be short.", "Energies are from the valence-band top, and states are counted down to −12 eV, or −17 for K 3p and Ba 5p. A shell may have gaps between its marks, so its centre is a mean and needn't be a level. Weight in a distant band can pull a mark far out, and the centre too.", "The U lowers the filled states of the shell that it acts on and raises the empty ones, so these figures depend on its size.", "In reality the 5f states of U are much changed by spin–orbit coupling and by correlation, which are left out, so their figures are only a rough guide.", "The shares of the highest filled and the lowest empty state are means over any states that are degenerate with them. Those within 0.3 eV can differ, since a flatter band nearby can outweigh that state.", "The rest of the states lies in shells that aren't named, such as most elements' outer s, or in no orbital, as between the atoms. Most metals' empty p shells aren't projected on, so their neighbours' counts and shares take in part of that weight.", "The empty d shell of Ba is projected on for the shares, and not for the counts.", "The d shells of Ba and U are wide enough to take in part of the neighbours' states, so their weight in the filled states can be too high.", "These states are calculated without spin–orbit coupling, which would split Ba 5p.", "The remaining notes are on the crystal's structure and ground state.", "The ground state's moments on uranium are the spins alone, without the orbital moments that spin–orbit coupling brings. The real moments on uranium, and their order, may be quite different, or they may vanish.", "In our tests on UO₂, CeO₂ and CeF₃, the gap in r²SCAN+U was about 1 to 3 eV too narrow (against the measured gaps in Chen and Kaltsoyannis, J. Phys. Chem. C 126, 11426, 2022; Lukens et al., Chemical Science, 2023; and Itoh et al., Journal of Luminescence, 2009).", "With spin–orbit coupling a gap in r²SCAN+U is usually too narrow, so it needn't be nearer the real one than the gap without.", "r²SCAN+U can choose the wrong magnetic order, or give one to a crystal that really has none."], "caution": "The crystal's structure or ground state is in some doubt; see the notes after the results.", "values": {"filled_shells": {"K 3p": {"electrons_per_atom": 6.0, "centre_eV": -14.4, "lower_mark_eV": -14.5, "upper_mark_eV": -14.3}, "Ba 5p": {"electrons_per_atom": 5.9, "centre_eV": -12.01, "lower_mark_eV": -12.3, "upper_mark_eV": -11.1}, "U 6d": {"electrons_per_atom": 1.6, "centre_eV": -3.71, "lower_mark_eV": -4.5, "upper_mark_eV": -2.9}, "U 5f": {"electrons_per_atom": 2.6, "centre_eV": -1.52, "lower_mark_eV": -3.2, "upper_mark_eV": 0.0}, "O 2p": {"electrons_per_atom": 4.9, "centre_eV": -2.66, "lower_mark_eV": -3.9, "upper_mark_eV": -1.6}}, "shares_within_0.3_eV_of_the_valence_band_top_percent": {"U 5f": 98, "Ba 5d": 1}, "shares_within_0.3_eV_of_the_conduction_band_bottom_percent": {"U 5f": 48, "Ba 5d": 35, "O 2p": 4, "U 6d": 1, "the rest": 12}, "shares_of_the_highest_filled_state_percent": {"U 5f": 99, "O 2p": 1}, "shares_of_the_lowest_empty_state_percent": {"U 5f": 54, "Ba 5d": 37, "O 2p": 3, "the rest": 6}}, "structure": {"cell": {"a": 4.379, "b": 6.526, "c": 12.431}, "sites": [["K", "2a", 0, 0, 0], ["Ba", "4j", 0.5, 0, 0.2755], ["U", "2c", 0.5, 0.5, 0], ["O", "2d", 0.5, 0, 0.5], ["O", "8l", 0, 0.2188, 0.3709]], "relaxed_in": "r²SCAN+U (U = 1 eV on uranium)", "starting_structure": "a calculated one from the Alexandria database"}, "ground_state": {"method": "r²SCAN+U", "program": "dft", "energy_above_hull_meV_per_atom": 12, "magnetic_order": "antiferromagnetic"}, "notes_on_the_results": {"notes": ["The highest energy at which K 3p holds most of the states is −14.29 eV, and the next band begins 1.90 eV above that. The highest energy at which Ba 5p holds most of the states is −11.64 eV, and the next band begins 6.45 eV above that.", "The remaining notes are on the crystal's structure and ground state.", "One compound that might be among its lowest competing phases, Ba₁₇U₁₁O₄₂ (from the Materials Project, space group P-1, with 70 atoms in its primitive cell), went uncalculated, so the energy above the hull may be too low.", "The electrons with a U may settle in several states, and this is the lowest that a search found in this cell."]}, "run_times": {"this_property": ["r²SCAN+U single point with density of states, 2 runs (18 atoms, 75 k-points, 700-point k-mesh for the density of states, spin-polarised): 66 to 89 s each on 16 vCPUs (Intel Xeon).", "Of these, the runs added for the analysis of the shells (methods run: r²SCAN+U) used 24 vCPU-minutes.", "Of these, the runs added for the analysis of the band edges (methods run: r²SCAN+U) used 18 vCPU-minutes.", "A calculation may also rest on runs that weren't added for it."]}}